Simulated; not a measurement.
{"formula": "SrSiO3", "space_group": "P-1", "property": "large polarons", "method": {"name": "r²SCAN, by Fröhlich's model and Feynman's solution of it, from the band masses, the Born charges and the vibrations at Γ", "program": "dft", "known_error": "In our tests on six simple semiconductors and halides, the electrons' coupling lay within 20% of the value that follows from measurements in five (listed by Devreese, arXiv:cond-mat/0004497) and was half of it in CuCl (whose measured phonon we took from memory), and holes, edges of d or f bands and compounds of Pb, Bi or Po weren't tested."}, "notes": ["Masses are in electron masses, at the polar phonons' energy from each band edge, and α is the Fröhlich coupling. The model leaves out short-range forces, which can trap a carrier whatever its α.", "The remaining notes are on the crystal's structure and ground state.", "A real form can lie above another if it is made at high pressure or temperature. DFT can also misrank two forms, as r²SCAN puts rutile above anatase, and hcp Co above bcc.", "The gap in r²SCAN is typically 20 to 30% too narrow, by our tests."], "caution": "Some of these results are doubtful; see the notes after them.", "values": {"electron_frohlich_coupling": 2.88, "electron_polaron_binding_meV": 156, "electron_polaron_mass_m_e": 0.88, "hole_frohlich_coupling": 9.34, "hole_polaron_binding_meV": null, "hole_polaron_mass_m_e": null, "mean_longitudinal_polar_phonon_meV": 52}, "structure": {"cell": {"a": 6.944, "b": 6.957, "c": 9.706, "alpha": 69.55, "beta": 83.26, "gamma": 75.48}, "sites": [["Sr", "2i", 0.0788, 0.4124, 0.3374], ["Sr", "2i", 0.2401, 0.2511, 0.9976], ["Sr", "2i", 0.4129, 0.7704, 0.3489], ["Si", "2i", 0.0444, 0.018, 0.7045], ["Si", "2i", 0.2692, 0.7698, 0.9787], ["Si", "2i", 0.3849, 0.6636, 0.7071], ["O", "2i", 0.032, 0.7413, 0.3943], ["O", "2i", 0.1336, 0.6035, 0.0555], ["O", "2i", 0.1364, 0.1009, 0.2611], ["O", "2i", 0.1372, 0.9938, 0.8621], ["O", "2i", 0.2342, 0.894, 0.6222], ["O", "2i", 0.2732, 0.4757, 0.7377], ["O", "2i", 0.3823, 0.8372, 0.0824], ["O", "2i", 0.4254, 0.3718, 0.4003], ["O", "2i", 0.4403, 0.6866, 0.8613]], "relaxed_in": "r²SCAN", "starting_structure": "a calculated one from the Materials Project"}, "ground_state": {"method": "r²SCAN", "program": "dft", "energy_above_hull_meV_per_atom": 16, "magnetic_order": "none"}, "notes_on_the_results": {"notes": ["ε∞ is 2.73 and ε₀ is 7.97, and 1/ε∞ − 1/ε₀, as a mean over directions, is 0.241. The longitudinal polar modes that screen most lie between 24 and 131 meV. One mean stands for them only roughly.", "Electrons, at Γ: the conductivity mass is 0.48, and α uses ⟨√m⟩² = 0.48. Summed over the polar modes, α is 2.88, and with a mean phonon of 52 meV the length √(ħ/2mω) is 12.3 Å. The polaron is bound by 156 meV, and its mass is 0.88.", "Holes, at Γ: the conductivity mass is 2.5, and α uses ⟨√m⟩² = 5.2. Summed over the polar modes, α is 9.34, and with a mean phonon of 53 meV the length √(ħ/2mω) is 3.7 Å. The polaron is bound by 640 meV, and its mass is 1700. With the band's anisotropy, the coupling is taken to add to the polaron's mass as α = 14.46 would in a round band. By direction and band, the masses run from about 1.0 to 29 or more, so one mass stands for them only roughly. The polaron's binding and mass count as no value, since so strongly coupled a carrier may well trap itself and hop, which a large polaron's model doesn't describe.", "The remaining notes are on the crystal's structure and ground state.", "The crystal lies 16 meV per atom above another structure of this formula, a measured one (COD 2006166) in space group C2/c."]}, "run_times": {"this_property": ["r²SCAN DFPT Γ-point phonons, permittivity and Born charges with their ground state (30 atoms, 24 k-points): 13 min on 16 vCPUs (AMD EPYC).", "r²SCAN single point with band energies, 3 runs (30 atoms, 24 k-points): from 10 s (bands at 45 k-points) to 33 s (bands at 189 k-points) on 16 vCPUs (AMD EPYC), summing to 54 s.", "Together these used 3.6 vCPU-hours."]}}